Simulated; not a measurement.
{"formula": "K2ReH9", "space_group": "P-62m", "property": "an insulator's band gap by Slater's half-occupation idea, a semilocal stand-in for GW", "method": {"name": "the DFT-1/2 method, starting from the crystal as relaxed in r²SCAN", "program": "VASP 6.6.1; Quantum ESPRESSO 7.5 for the free atoms' tabulated potentials", "run_in": "PBEsol-1/2", "in_general": "Ferreira, Marques and Teles's method (2008) adds to PBEsol the change in an atom's potential on losing half an electron, cut off to give the widest gap. It is self-consistent, without spin–orbit coupling. Against Tran and Blaha's measured gaps (2017), ours average 0.3 eV too wide for 32 semiconductors (at worst 1.0), and too narrow for five wide-gap oxides (0.5), seven wide-gap halides (1.0), and copper(I) oxide and halides (0.9). Quantum ESPRESSO's atomic code gives that change in the potential, and VASP the levels. Our own scripts trim the change, add it to the PAW data, choose the shells and radii, and find the band edges.", "caveats": ["Its base functional and its rule for d shells were kept here partly because the alternatives overshot measured gaps further, and this crystal may have been among those compared."]}, "caution": "Some of these results are doubtful; see the notes after them.", "structure": {"cell": {"a": 9.508, "c": 5.516}, "sites": [["K", "3f", 0.408, 0, 0], ["K", "3g", 0.7372, 0, 0.5], ["Re", "1a", 0, 0, 0], ["Re", "2d", "1/3", "2/3", 0.5], ["H", "3f", 0.8241, 0, 0], ["H", "6i", 0.1271, 0, 0.2155], ["H", "6k", 0.1435, 0.51, 0.5], ["H", "12l", 0.2228, 0.6909, 0.2786]], "relaxed_in": "r²SCAN", "starting_structure": "a measured one from the Crystallography Open Database"}, "values": {"band_gap_in_PBEsol-1/2_in_eV": 7.53, "excess_of_the_least_direct_gap_over_the_band_gap_in_PBEsol-1/2_in_eV": 0.09}, "notes_on_the_results": {"notes": ["Band gap in PBEsol-1/2, by VASP, on the structure that r²SCAN gave: 7.53 eV, indirect, from L to Γ. The least direct gap is 7.62 eV, at K.", "In plain PBEsol, the valence top's projection on the atoms' orbitals is 43% H s, 41% Re d and 11% Re p. Half an electron was taken from each of H 1s and Re 5d.", "The radii were scanned on a coarser k-mesh, where plain PBEsol gives a gap of 5.14 eV. Each shell was scanned with the other kept shells corrected. With H 1s's potential cut off at 1.06, 1.24 and 1.45 Å, the gap is 7.46, 7.53 and 7.42 eV, against 6.00 without it, so 1.22 Å was taken, at the peak of a curve through those. With Re 5d's potential cut off at 2.32 and 2.72 Å, the gap is 7.45 and 7.54 eV, against 7.00 without it, so 2.72 Å was taken, though that is the largest radius that was tried.", "With the correction, the projection is 55% H s, 25% Re d and 14% Re p at the valence top, and 63% Re d and 30% H s at the conduction bottom. Both edges have much H s in them. The correction lowers all of a shell's orbitals alike, so the method is unreliable for such a gap.", "Band gap in r²SCAN itself, by our DFT code in the ground state: 5.66 eV, indirect, from L to K."], "on_the_method": {"caveats": ["With the correction, the projection is 55% H s, 25% Re d and 14% Re p at the valence top, and 63% Re d and 30% H s at the conduction bottom. Both edges have much H s in them. The correction lowers all of a shell's orbitals alike, so the method is unreliable for such a gap."]}}, "run_times": {"this_calculation": ["VASP, PBEsol-1/2 ground state and band-edge search, with the coarser runs that choose the correction (36 atoms, 36 k-points): 20 min on 16 vCPUs (AMD EPYC)."]}}